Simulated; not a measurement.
{"title": "Ga in place of Si, by its depth in Si(001)-2×1, with its top two layers of Ge", "sort": "surface segregation", "process": "epitaxy on Si from the vapour, or its doping, pretreatment or contamination", "equation": "Ga (deep) + Si (shallow) → Ga (shallow) + Si (deep)", "surface": "Si(001)-2×1, with its top two layers of Ge: rows of dimers, eight to a cell. It is clean.", "series": [{"series": "surface segregation, as the dopant changes (crystal: Si; face: (001)-2×1; cover: none; top layers: with its top two layers of Ge; where the dopant replaces only Si, whose outermost layer is the buried third one)", "what_changes": "the dopant", "here": "Ga"}, {"series": "surface segregation, as the top layers change (dopant: Ga; crystal: Si; face: (001)-2×1; cover: none)", "what_changes": "the top layers", "here": "with its top two layers of Ge, where the dopant replaces only Si, whose outermost layer is the buried third one"}], "method": {"slab": "The slab has 14 atomic layers, and was built at the bulk's r²SCAN+rVV10 lattice constants. Its lowest two layers are held, as is the underside's ending of H. The top's reconstruction and cover were chosen, and weren't tested against others. The dopant was relaxed from the lattice's sites. No other form, such as an interstitial, was searched for. For this record DFT relaxed all but the 64 held atoms of the slab's 256 (GaGe₃₂Si₁₉₁H₃₂), in a periodic cell of 15.37 by 15.37 Å at 90° (2.36 nm²) that is 32.5 Å high.", "dft": "Plane-wave PAW DFT in our DFT code, with a cutoff of 510 eV (around which the plane waves fade out), the single k-point (0.25, 0.25), Gaussian smearing of 0.02 eV and a dipole correction. Structures were converged on r²SCAN+rVV10's own forces, to 0.03 eV/Å unless a doubt says otherwise, by our optimiser, in which a learned potential only chooses the next point. Each energy is then a single point with a search for lower electronic states, magnetic ones included. The values in HSE06-D3(BJ), rev-vdW-DF2 and RPBE are such single points on r²SCAN+rVV10's structures, and not those methods' own minima or saddles. RPBE has no dispersion term, so can put a state that dispersion binds, as it does a large adsorbed molecule, far too high.", "search": "Each slab was relaxed by DFT from the built lattice, with no search for rebuilt forms, so a lower form may exist.", "warnings": "The optimiser's points go through the program's interface for dynamics, which can warn of a trajectory's energy whenever the search jumps to an unrelated structure. A real change of electronic state at a given structure shows against its single point, and is then listed as a doubt."}, "known_errors": ["This sort of step missed our check against measurements. Against 6 measured segregation enthalpies on Si(001) and Ge(001), r²SCAN+rVV10 was off by 0.29 eV on average (53% of their mean size), and too low in 4. On the same structures the error was 0.30 eV (53%) in HSE06-D3(BJ), 0.26 eV (47%) in rev-vdW-DF2, 0.28 eV (51%) in RPBE. Of 9 differences over 0.3 eV between those cases, r²SCAN+rVV10 had the right sign in 8, and was off by 0.39 eV (72%) on average. The references are all one laboratory's, from growth that may not have reached equilibrium, and no compound was checked.", "On our structures, mostly of non-metals, VASP's single points repeated 133 of r²SCAN+rVV10's barriers to 0.008 eV on average (1% of their mean size), and 159 reaction energies to 0.012 eV (1%). A finer k-mesh moved such values by under 0.01 eV on average (under 1%), and by 0.17 eV at most.", "Segregation energies can depend more on the k-mesh than that average, where the dopant gives a carrier. A dopant can also give its carrier to the surface's own states, and its energy then needn't have levelled off by the deep reference's layer.", "Energies are electronic ones, extrapolated to no smearing, with no zero-point, thermal or entropy terms and no spin–orbit coupling. They hold for this slab and coverage, and the slab's size wasn't varied for this case."], "doubts": ["Some of these results are doubtful; see the notes after them."], "values": [{"quantity": "segregation energy to the third atomic layer (between the dimer rows)", "definition": "The neutral slab's energy with the Ga atom there, less that with it in the ninth atomic layer, so it's negative where the shallower site is favoured. There is one Ga atom to 236 Å² of the face, so neither state is the dilute bulk's.", "eV": {"r²SCAN+rVV10": -0.46, "HSE06-D3(BJ)": -0.5, "rev-vdW-DF2": -0.56, "RPBE": -0.65}, "agreement": "The slab's 3 methods with dispersion agree on the sign, and span 0.10 eV, or 22% of r²SCAN+rVV10's value. RPBE, without dispersion, has the same sign as r²SCAN+rVV10."}, {"quantity": "segregation energy to the third atomic layer (under a dimer row)", "definition": "As for the value before, at this site.", "eV": {"r²SCAN+rVV10": -0.45, "HSE06-D3(BJ)": -0.55, "rev-vdW-DF2": -0.3, "RPBE": -0.29}, "agreement": "The slab's 3 methods with dispersion agree on the sign, and span 0.25 eV, or 56% of r²SCAN+rVV10's value. RPBE, without dispersion, has the same sign as r²SCAN+rVV10."}, {"quantity": "segregation energy to the fourth atomic layer (between the dimer rows)", "definition": "As for the value before, at this site.", "eV": {"r²SCAN+rVV10": -0.27, "HSE06-D3(BJ)": -0.31, "rev-vdW-DF2": -0.35, "RPBE": -0.43}, "agreement": "The slab's 3 methods with dispersion agree on the sign, and span 0.08 eV, or 30% of r²SCAN+rVV10's value. RPBE, without dispersion, has the same sign as r²SCAN+rVV10."}, {"quantity": "segregation energy to the fourth atomic layer (under a dimer row)", "definition": "As for the value before, at this site.", "eV": {"r²SCAN+rVV10": -0.11, "HSE06-D3(BJ)": -0.17, "rev-vdW-DF2": -0.2, "RPBE": -0.27}, "agreement": "The slab's 3 methods with dispersion agree on the sign, and span 0.09 eV, or 82% of r²SCAN+rVV10's value. RPBE, without dispersion, has the same sign as r²SCAN+rVV10."}, {"quantity": "segregation energy to the sixth atomic layer", "definition": "As for the value before, at this site.", "eV": {"r²SCAN+rVV10": -0.07, "HSE06-D3(BJ)": -0.08, "rev-vdW-DF2": -0.12, "RPBE": -0.16}, "agreement": "The slab's 3 methods with dispersion agree on the sign, and span 0.05 eV. RPBE, without dispersion, has the same sign as r²SCAN+rVV10."}], "notes": ["HSE06-D3(BJ)'s values are less sure, since the program warned of the state “Ga in the third atomic layer (between the dimer rows)”, the state “Ga in the fourth atomic layer (between the dimer rows)”, the state “Ga in the fourth atomic layer (under a dimer row)”, the state “Ga in the sixth atomic layer” and the state “Ga in the ninth atomic layer” (gap may close)."], "states": {"about": "All of these are r²SCAN+rVV10's, unless a key names another method. An atom's number is its place in the cell, and a bonded neighbour is any atom within about 1.3 times the sum of the covalent radii, which at a saddle can be a mere contact. Bader's charges are left out where their basins were doubtful, and on a slab with covalent bonds between like atoms, where their signs can mislead. Löwdin's are on another scale, and are too positive by the electrons that their orbitals miss, as their mean shows. Atoms' moments are Hirshfeld's. A slab's gap and edges are those of the whole thin slab at its k-points, surface states and underside included, so they aren't the material's own. Those points omit Γ, so they can overstate even the slab's gap, and serve only to compare states. The dipole is the whole cell's, and is positive where its positive end is on top.", "each": [{"state": "Ga in the third atomic layer (between the dimer rows)", "formula": "GaGe₃₂Si₁₉₁H₃₂", "forms_relaxed_by_dft": 2, "bonded_neighbours_Å": {"Ga38": "Si54 2.41, Si58 2.41, Ge23 2.42, Ge22 2.42"}, "loewdin_charges_e": {"Ga38": -0.17, "mean of all atoms": 0.04}, "moments_muB": {"cell": 0.99}, "gap_eV": {"r²SCAN+rVV10": 0.07, "HSE06-D3(BJ)": 0.2}, "band_edges_from_the_vacuum_eV": {"HSE06-D3(BJ)": {"highest_filled": -5.06, "lowest_empty": -4.86}}, "dipole_e_Å": 0.02, "positions_Å": "Ge22 3.78 5.92 23.43; Ge23 7.75 5.61 23.43; Ga38 5.76 5.77 22.05; Si54 5.73 3.83 20.62; Si58 5.80 7.70 20.62"}, {"state": "Ga in the third atomic layer (under a dimer row)", "formula": "GaGe₃₂Si₁₉₁H₃₂", "forms_relaxed_by_dft": 2, "bonded_neighbours_Å": {"Ga39": "Si55 2.39, Si59 2.44, Ge23 2.55, Ge24 2.55, Ge8 2.97"}, "loewdin_charges_e": {"Ga39": -0.13, "mean of all atoms": 0.04}, "moments_muB": {"cell": 1.0, "Ge7": 0.39}, "gap_eV": {"r²SCAN+rVV10": 0.44, "HSE06-D3(BJ)": 0.75}, "band_edges_from_the_vacuum_eV": {"r²SCAN+rVV10": {"highest_filled": -5.01, "lowest_empty": -4.57}, "HSE06-D3(BJ)": {"highest_filled": -5.11, "lowest_empty": -4.36}}, "dipole_e_Å": 0.05, "positions_Å": "Ge8 10.80 4.01 24.14; Ge23 7.56 5.72 23.49; Ge24 11.64 6.11 23.51; Ga39 9.63 5.69 21.99; Si55 9.57 3.83 20.50; Si59 9.65 7.66 20.55"}, {"state": "Ga in the fourth atomic layer (between the dimer rows)", "formula": "GaGe₃₂Si₁₉₁H₃₂", "forms_relaxed_by_dft": 2, "bonded_neighbours_Å": {"Ga58": "Si75 2.38, Si74 2.40, Si42 2.41, Si38 2.41"}, "loewdin_charges_e": {"Ga58": -0.23, "mean of all atoms": 0.04}, "moments_muB": {"cell": 0.99}, "gap_eV": {"r²SCAN+rVV10": 0.07, "HSE06-D3(BJ)": 0.21}, "band_edges_from_the_vacuum_eV": {"HSE06-D3(BJ)": {"highest_filled": -5.02, "lowest_empty": -4.82}}, "dipole_e_Å": 0.1, "positions_Å": "Si38 5.77 5.75 22.07; Si42 5.77 9.63 22.07; Ga58 5.80 7.69 20.64; Si74 3.88 7.69 19.20; Si75 7.68 7.69 19.18"}, {"state": "Ga in the fourth atomic layer (under a dimer row)", "formula": "GaGe₃₂Si₁₉₁H₃₂", "forms_relaxed_by_dft": 2, "bonded_neighbours_Å": {"Ga59": "Si76 2.36, Si75 2.38, Si39 2.40, Si43 2.41"}, "loewdin_charges_e": {"Ga59": -0.24, "mean of all atoms": 0.04}, "moments_muB": {"cell": 0.99}, "gap_eV": {"r²SCAN+rVV10": 0.08, "HSE06-D3(BJ)": 0.23}, "band_edges_from_the_vacuum_eV": {"HSE06-D3(BJ)": {"highest_filled": -5.1, "lowest_empty": -4.87}}, "dipole_e_Å": 0.03, "positions_Å": "Si39 9.60 5.71 21.89; Si43 9.60 9.68 21.88; Ga59 9.66 7.69 20.53; Si75 7.67 7.69 19.22; Si76 11.62 7.69 19.21"}, {"state": "Ga in the sixth atomic layer", "formula": "GaGe₃₂Si₁₉₁H₃₂", "forms_relaxed_by_dft": 2, "bonded_neighbours_Å": {"Ga87": "Si102 2.37, Si103 2.38, Si71 2.39, Si75 2.39"}, "loewdin_charges_e": {"Ga87": -0.25, "mean of all atoms": 0.04}, "moments_muB": {"cell": 0.66}, "gap_eV": {"r²SCAN+rVV10": 0.03, "HSE06-D3(BJ)": 0.13}, "band_edges_from_the_vacuum_eV": {"HSE06-D3(BJ)": {"highest_filled": -5.07, "lowest_empty": -4.94}}, "dipole_e_Å": 0.09, "positions_Å": "Si71 7.63 3.82 19.22; Si75 7.66 7.71 19.21; Ga87 7.67 5.76 17.84; Si102 5.74 5.77 16.45; Si103 9.63 5.77 16.49"}, {"state": "Ga in the ninth atomic layer", "formula": "GaGe₃₂Si₁₉₁H₃₂", "forms_relaxed_by_dft": 2, "bonded_neighbours_Å": {"Ga139": "Si122 2.37, Si155 2.38, Si151 2.38, Si123 2.38"}, "loewdin_charges_e": {"Ga139": -0.26, "mean of all atoms": 0.04}, "gap_eV": {"r²SCAN+rVV10": 0.0, "HSE06-D3(BJ)": 0.09}, "dipole_e_Å": 0.16, "positions_Å": "Si122 5.74 7.69 15.11; Si123 9.63 7.69 15.15; Ga139 7.70 7.69 13.77; Si151 7.69 5.75 12.39; Si155 7.69 9.63 12.39"}]}, "notes_on_the_results": {"doubts": ["The slab is bonded otherwise in the state “Ga in the third atomic layer (under a dimer row)” than in “Ga in the ninth atomic layer” (Ge8–Ga39 formed), so the energy between them includes that rebuilding."]}, "run_times": ["r²SCAN+rVV10 relaxation in our DFT code, with the learned potential PET-MAD choosing the steps, 9 runs (256 atoms): 924 to 2,505 s each on 16 vCPUs (AMD EPYC, Intel Xeon).", "r²SCAN+rVV10 single point in our DFT code, with a search for lower electronic states, 12 runs (256 atoms): 378 to 1,893 s each on 16 vCPUs (AMD EPYC, Intel Xeon, Intel Xeon 6975P-C).", "a run of our DFT code that needed more memory, 3 runs (256 atoms): 659 to 893 s each on 16 vCPUs (AMD EPYC).", "r²SCAN+rVV10 relaxation in our DFT code, with the learned potential PET-MAD choosing the steps, 3 runs (256 atoms): 824 to 1,202 s each on 32 vCPUs (Intel Xeon).", "rev-vdW-DF2 single point in our DFT code, with a search for lower electronic states, 6 runs (256 atoms): 184 to 1,025 s each on 16 vCPUs (AMD EPYC, Intel Xeon, Intel Xeon 6975P-C).", "RPBE single point in our DFT code, with a search for lower electronic states, 6 runs (256 atoms): 291 to 1,257 s each on 16 vCPUs (AMD EPYC, Intel Xeon).", "HSE06-D3(BJ) single point in our DFT code, with a search for lower electronic states, 6 runs (256 atoms): 43 to 63 s each on one H100."]}